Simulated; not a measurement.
{"property": "charge levels of a point defect", "host": "fluorite CaF₂", "formula": "CaF2", "space_group": "Fm-3m", "defect": "La on a site of Ca", "symbol": "La_Ca", "method": "The defects' values and the gaps are calculated by DFT, and not measured. The main ones are the hybrid HSE06's, with PBE0's and r²SCAN's beside them where those were obtained. The program is the DFT code, a plane-wave PAW code, at 420 eV, with one mean-value k-point in each supercell. In every functional the cell is held at r²SCAN's lattice, and the host's sites and the distances between them are r²SCAN's. At each charge r²SCAN relaxed many starts in the small cell (sites, bonds made or broken, spins and random moves), and the best of those in the main cell. HSE06 then relaxed the best few at the charges that might be stable, with further starts where a carrier might settle on one atom. PBE0, whose gap is wider, relaxed HSE06's lowest states again. Charged cells have Kumagai and Oba's correction (Phys. Rev. B 89, 195205), by our own code, with the static permittivity. Band edges are the perfect crystal's in the same functional, a hybrid's from a coarse mesh plus r²SCAN's change to a fine one, and they aren't shifted to the measured gap. As a check of the size, r²SCAN's lowest structures were relaxed again in the large cell. There is no spin–orbit coupling, dispersion term or vibrational energy. Each run's spin is collinear and fixed. Open shells with no net spin were tried only on dangling bonds in a covalent crystal, or where some moments had turned over by themselves. Holes on separate anions were mostly tried only with parallel spins, so their net spin is undecided.", "known_error": "Against 60 measured levels of pairs, most of them in Si and none a deep one in an oxide, this method's HSE06 missed by 0.09 eV on average and by at most 0.42, so close levels or spins may be in the wrong order, and 14 of the 60 came out metastable or at or beyond a band's edge. Against 18 measured binding energies HSE06 missed by 0.21 eV on average and by at most 0.74, nearly always binding too strongly. Other functionals' values weren't checked against measurements. Levels in wide-gap oxides and nitrides are probably less sure, since they move with the share of exact exchange. The large cell moved about 95% of r²SCAN's levels and bindings by 0.09 eV or less, though it tends to move a layered host's further. Searching 61 defects again, with three times the random moves, found a lower state in HSE06 for 5 of them, by 0.2 to 0.5 eV, and at 7 of 183 stable charges.", "definitions": "Each charge has the lowest sites, shape and spin that were found for it, so a level may join states on unlike sites. Levels are thermodynamic. Stable charges, structures and unlabelled values are HSE06's. A level at or just beyond an edge is of a localised state, and may lie inside the real gap, above all where HSE06's is too narrow. Another functional's values are for the same charges, from its own valence band, and may lie outside its own gap. They're left out where no such state was obtained in it, or its lowest isn't counted. A state isn't counted if a carrier has over 30% of its weight spread on the far half of the atoms, so shallow, hydrogen-like levels are missing, and such a donor or acceptor shows as charged across the gap. Nor is one in which the host breaks down at an extreme charge, by joining its anions with more holes than the parts bring or by further atoms leaving their sites, though most that have a milder charge's shape do count, as do most pairs with v_O at +2. Such states weren't searched in full. A state's energy is its cell's less the perfect cell's, with its electrons exchanged at the valence band's top and no reservoir for its atoms. Its nearest atoms are in Å from its middle. An atom's moment is the spin in its share of the cell, which can be a neighbour's dangling bond's. A small v is a vacancy.", "notes_with_values_in_HSE06_unless_they_name_another_method": ["Some of these results are doubtful; see the notes after them."], "band_gap_eV": {"HSE06": 9.45, "PBE0": 10.22, "r2SCAN": 8.03}, "stable_charges_in_HSE06": [1, 0, -1, -2], "charge_transition_levels": [{"transition": "(+1/0)", "above_valence_band_eV": {"HSE06": 8.61, "PBE0": 9.01, "r2SCAN": 7.37, "r2SCAN_in_the_large_cell": 7.38}, "below_conduction_band_in_HSE06_eV": 0.84}, {"transition": "(0/-1)", "above_valence_band_eV": {"HSE06": 8.78, "PBE0": 9.18, "r2SCAN": 7.7, "r2SCAN_in_the_large_cell": 7.68}, "below_conduction_band_in_HSE06_eV": 0.67}, {"transition": "(-1/-2)", "above_valence_band_eV": {"HSE06": 9.35, "r2SCAN": 8.13}, "below_conduction_band_in_HSE06_eV": 0.11}], "states": [{"method": "HSE06", "charge": 1, "stable_for_fermi_levels_eV": [0.0, 8.61], "net_spin_μB": 0, "structure": "One La lies on an 8-fold site of Ca, with 8 F at 2.38 Å.", "energy_eV": {"HSE06": -4443.163}, "of_which_Kumagai_Oba_correction_eV": 0.386, "nearest_atoms": ["La 0.00 0.00 0.00", "F 1.38 -1.37 -1.37", "F 1.37 -1.37 1.38", "F 1.37 1.38 -1.37", "F -1.38 1.37 1.37", "F -1.38 -1.38 1.37", "F -1.37 1.37 -1.38", "F -1.37 -1.38 -1.38", "F 1.37 1.38 1.38"]}, {"method": "HSE06", "charge": 0, "stable_for_fermi_levels_eV": [8.61, 8.78], "net_spin_μB": 1, "structure": "One La lies on an 8-fold site of Ca, with 8 F at 2.42 to 2.48 Å. Its largest moments, in μB, are 0.32 on La.", "energy_eV": {"HSE06": -4434.556}, "of_which_Kumagai_Oba_correction_eV": 0, "nearest_atoms": ["La 0.00 0.00 0.00", "F 1.49 -1.19 1.49", "F 1.49 -1.19 -1.49", "F -1.49 -1.20 -1.49", "F -1.49 -1.19 1.49", "F 1.39 1.50 -1.39", "F -1.39 1.50 1.39", "F 1.39 1.50 1.40", "F -1.39 1.50 -1.39"], "next_state_found": {"method": "HSE06", "higher_by_eV": {"HSE06": 0.31}, "net_spin_μB": 1, "structure": "One F lies between the sites, with 1 La at 2.35 Å, 4 Ca at 2.40 to 3.05 Å and 7 F at 2.42 to 2.90 Å. One La lies on an 8-fold site of Ca, with 8 F at 2.35 to 2.49 Å. A 4-fold site of F is empty, 1.85 Å from the F and 2.24 Å from the La. Those two atoms are 2.35 Å apart. Its largest moments, in μB, are 0.22 on La, 0.18 on Ca and 0.11 on F."}}, {"method": "HSE06", "charge": -1, "stable_for_fermi_levels_eV": [8.78, 9.35], "net_spin_μB": 0, "structure": "One F lies between the sites, with 1 La at 2.41 Å, 7 F at 2.49 to 2.65 Å and 4 Ca at 2.52 to 2.78 Å. One La lies on an 8-fold site of Ca, with 8 F at 2.41 to 2.63 Å. A 4-fold site of F is empty, 2.17 Å from the F and 2.17 Å from the La. Those two atoms are 2.41 Å apart.", "energy_eV": {"HSE06": -4425.772}, "of_which_Kumagai_Oba_correction_eV": 0.087, "nearest_atoms": ["F -0.41 1.21 -0.41", "La -0.44 -1.20 -0.44", "Ca 2.10 1.34 -0.45", "Ca -0.45 1.34 2.10", "Ca 2.19 -1.31 2.20", "F 0.94 -0.06 -2.08", "F -2.08 -0.06 0.94", "F 0.84 -2.88 0.85", "F -1.99 -0.03 -1.98", "F -1.88 -2.74 0.87", "F 0.87 -2.75 -1.88", "F 0.92 2.86 0.92", "F 0.90 2.78 -1.95", "F -1.95 2.78 0.90", "F -1.91 -2.79 -1.91", "F -1.93 2.78 -1.92", "Ca -0.51 1.39 -3.18", "Ca -0.51 3.99 -0.50", "Ca -3.19 1.39 -0.51", "F 0.86 0.00 3.67", "F 3.68 0.00 0.86"], "next_state_found": {"method": "HSE06", "higher_by_eV": {"HSE06": 0.04}, "net_spin_μB": 0, "structure": "One F lies between the sites, with 8 F at 2.47 to 2.59 Å, 1 La at 2.48 Å and 3 Ca at 2.62 to 2.68 Å. One La lies on an 8-fold site of Ca, with 8 F at 2.43 to 2.55 Å. A 4-fold site of F is empty, 4.39 Å from the F and 2.36 Å from the La. Those two atoms are 2.48 Å apart."}}, {"method": "HSE06", "charge": -2, "stable_for_fermi_levels_eV": [9.35, 9.45], "net_spin_μB": 1, "structure": "One F lies between the sites, with 1 La at 2.39 Å, 4 Ca at 2.47 to 2.82 Å and 7 F at 2.48 to 2.70 Å. One La lies on an 8-fold site of Ca, with 8 F at 2.39 to 2.71 Å. A 4-fold site of F is empty, 2.12 Å from the F and 2.10 Å from the La. Those two atoms are 2.39 Å apart. Its largest moments, in μB, are 0.45 on La and 0.10 on F.", "energy_eV": {"HSE06": -4416.426}, "of_which_Kumagai_Oba_correction_eV": 0.614, "nearest_atoms": ["F -0.41 1.21 -0.41", "La -0.41 -1.19 -0.41", "Ca 2.06 1.28 -0.48", "Ca -0.48 1.28 2.06", "Ca 2.10 -1.30 2.10", "F 0.89 2.88 0.88", "F 0.84 -2.97 0.84", "F 0.90 0.01 -2.19", "F -2.20 0.02 0.90", "F -1.96 -2.79 0.85", "F 0.85 -2.80 -1.95", "F -2.03 0.00 -2.01", "F 0.85 2.80 -1.99", "F -1.99 2.80 0.86", "F -1.96 2.78 -1.95", "F -1.94 -2.81 -1.95", "Ca -0.53 3.97 -0.53", "Ca -0.55 1.39 -3.22", "Ca -3.23 1.39 -0.55", "F 0.84 0.01 3.70", "F 3.71 0.01 0.83"], "next_state_found": {"method": "HSE06", "higher_by_eV": {"HSE06": 0.82}, "net_spin_μB": 1, "structure": "One La lies on an 8-fold site of Ca, with 8 F at 2.54 to 2.58 Å. Its largest moments, in μB, are 0.31 on La, 0.15 on F and 0.15 on F."}}, {"method": "HSE06", "charge": -3, "stable_for_fermi_levels_eV": null, "net_spin_μB": 0, "structure": "One La lies on an 8-fold site of Ca, with 8 F at 2.52 to 2.69 Å and 1 Ca at 3.29 Å.", "energy_eV": {"HSE06": -4405.301}, "of_which_Kumagai_Oba_correction_eV": 1.304}], "search": {"charges_tried": [-3, -2, -1, 0, 1], "r2SCAN_relaxations_in_the_small_cell": 304, "r2SCAN_relaxations_in_the_main_cell": 35, "HSE06_relaxations": 17}, "host_crystal": {"lattice": "relaxed in r²SCAN", "primitive_cell_Å": ["2.7193 -2.7193 0.0000", "-2.7193 0.0000 -2.7193", "2.7193 2.7193 0.0000"], "atoms_Å": ["Ca 0.0000 0.0000 0.0000", "F 1.3596 -1.3596 -1.3596", "F 1.3596 1.3596 -1.3596"], "static_permittivity_in_r2SCAN_xx_yy_zz": [7.2, 7.2, 7.2], "supercells": {"small": {"atoms": 72, "nearest_image_Å": 10.2}, "main": {"atoms": 120, "nearest_image_Å": 12.8, "matrix": [[-4, -3, -1], [-2, 2, 1], [-2, -3, -4]], "k_point": [0.23, -0.23, 0.25]}, "large": {"atoms": 240, "nearest_image_Å": 16.3}}}, "notes_on_the_results": {"notes_with_values_in_HSE06_unless_they_name_another_method": ["La_Ca(-1) has more of the host's atoms off their sites than at +1, so its further carriers may be held by the rearranged host as much as by the defect.", "La_Ca(-2) has more of the host's atoms off their sites than at +1, so its further carriers may be held by the rearranged host as much as by the defect.", "La_Ca(-2) has more electrons than such parts usually hold, near the conduction band, so some may be the host's own.", "La_Ca(-2) wasn't searched in full, and its shape wasn't carried to further charges or to pairs, so a pair's binding against it may be too weak.", "In HSE06 the host traps a hole by itself, 0.40 eV from the band's edge, so a further one that a defect holds no more than 0.05 eV deeper isn't counted."]}, "run_times": ["search of many r²SCAN relaxations, four at a time, in the small cell, 5 runs (72 atoms): 399 to 1,862 s each on 16 vCPUs (AMD EPYC).", "r²SCAN relaxation, in the main cell, 36 runs: 36 to 598 s each on 8 vCPUs (AMD EPYC, Intel Xeon).", "HSE06 band edges, in the primitive cell (3 atoms): 7 s on 32 vCPUs (AMD EPYC).", "r²SCAN band edges, in the primitive cell, 2 runs (3 atoms): 5 to 17 s each on 32 vCPUs (AMD EPYC).", "HSE06 relaxation, in the main cell, 18 runs: 5 to 16 s each on one H100.", "r²SCAN relaxation, in the large cell, 5 runs: 4 to 10 s each on one H100.", "PBE0 relaxation, in the main cell, 5 runs: 5 to 8 s each on one H100.", "PBE0 band edges, in the primitive cell (3 atoms): 6 s on 32 vCPUs (AMD EPYC)."]}